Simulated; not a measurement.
{"formula": "Tl3InS2", "space_group": "C2/m", "property": "one free layer's structure and bands, and the energy to peel it off the crystal", "method": {"name": "r²SCAN+rVV10, with HSE06 for the gap that is marked so", "program": "dft", "known_error": "In our tests its exfoliation energies lay within the wide scatter of measurements for three crystals and 35% under the one measurement for a fourth, the gaps of 11 monolayers were on average a fifth narrower than tunnelling spectra give on a substrate (which itself narrows them), and the ionisation energies of three dichalcogenides were within 0.15 eV of the usual values on a substrate, so that with the narrow gaps their affinities came out 0.4 to 0.6 eV too large, while wide-gap BN's ionisation energy was 1.5 eV too small. Those tests were all without HSE06."}, "notes": ["X lies along the layer's a, and Y along its b.", "The layer's other figures leave out spin–orbit coupling.", "The layer was relaxed with about 14 Å of vacuum between its images, keeping its symmetry, and wasn't tested for distortions or unstable vibrations. Its cell is converged to about 0.3% by its stress, with any steps made between relaxations in fixed cells.", "The space group and the ground state are the bulk crystal's, as are the sizes of the errors in the later notes, though their warnings about the method hold for the layer too."], "caution": "Some of these results are doubtful; see the notes after them.", "values": {"exfoliation_energy_meV_per_Å2": null, "exfoliation_energy_without_relaxing_the_layer_meV_per_Å2": 28.5, "layer_band_gap_eV": null, "layer_spacing_in_the_crystal_Å": 6.36, "shortest_contact_between_layers_Å": 3.44}, "structure": {"free_layer": {"layer_group_in_its_standard_setting": "p2_1/m11", "cell": {"a": 3.936, "b": 13.422, "gamma": 90.0}, "columns": ["element", "x", "y", "height_Å"], "atoms": [["Tl", 0.75, 0.2017, -2.063], ["Tl", 0.25, 0.4911, -1.964], ["Tl", 0.25, 0.9402, -1.733], ["Tl", 0.75, 0.0598, 1.733], ["Tl", 0.75, 0.5089, 1.964], ["Tl", 0.25, 0.7983, 2.063], ["In", 0.75, 0.7012, -1.233], ["In", 0.25, 0.2988, 1.233], ["S", 0.75, 0.3768, -0.399], ["S", 0.25, 0.1261, -0.2], ["S", 0.75, 0.8739, 0.2], ["S", 0.25, 0.6232, 0.399]], "relaxed_in": "r²SCAN+rVV10"}, "bulk_crystal": {"cell": {"a": 17.061, "b": 3.938, "c": 12.939, "beta": 127.9}, "sites": [["Tl", "4i", 0.0641, 0, 0.196], ["Tl", "4i", 0.1982, 0, 0.5996], ["Tl", "4i", 0.3336, 0, 0.9534], ["In", "4i", 0.4352, 0, 0.3329], ["S", "4i", 0.1293, 0, 0.8523], ["S", "4i", 0.3854, 0, 0.6101]], "relaxed_in": "r²SCAN+rVV10", "starting_structure": "a calculated one from the Alexandria database"}}, "ground_state": {"method": "r²SCAN+rVV10", "program": "dft", "energy_above_hull_meV_per_atom": 72, "magnetic_order": "none"}, "notes_on_the_results": {"notes": ["Those differ slightly, which adds to the error of any difference between the runs, and can by itself fail a check.", "As the free layer relaxes it breaks or forms bonds (In–Tl goes from 4.21 to 3.52 Å), so it's no longer the crystal's layer. So the relaxed layer's figures are unreliable, and none is given as a value. Its structure is given as its runs left it.", "The layer changes its shape when it's freed, with atoms moving by up to 0.8 Å.", "By an estimate from runs of rigid layers, the crystal would gain 1.5 meV/Å² by sliding its layers to another stacking.", "The layer's gap comes out indirect, with its valence top at Γ and its conduction bottom at a point 0.9 of the way from Γ to X, but by under 0.1 eV, too little for the method to settle.", "In HSE06, by the DFT code, at the same positions and without spin–orbit coupling, the layer's gap is 0.99 eV, direct or nearly so. The crystal's gap in HSE06 is zero.", "In the DFT code's r²SCAN+rVV10, the layer's gap is 0.70 eV with spin–orbit coupling and 0.81 eV without.", "The shortest contact between the crystal's layers is In–In, which may be partly a chemical bond, unlike those in the van der Waals crystals of our tests."]}, "run_times": {"this_property": ["r²SCAN+rVV10 single point, 11 runs (12 atoms): from 13 s (56 k-points, cell with vacuum) to 77 s (616 k-points) on 16 vCPUs, summing to 7.3 min.", "r²SCAN+rVV10 single point, 2 runs (12 atoms, cell with vacuum): 38 s (20 k-points) and 43 s (24 k-points) on 4 vCPUs (Intel Xeon).", "r²SCAN+rVV10 relaxation in a fixed cell, 5 runs (12 atoms, 56 k-points, cell with vacuum): from 13 s (2 steps) to 68 s (9 steps) on 16 vCPUs, summing to 2.6 min.", "r²SCAN+rVV10 single point with band energies, 6 runs (12 atoms, 24 k-points, cell with vacuum): from 9 s (bands at 20 k-points) to 33 s (bands at 55 k-points) on 16 vCPUs, summing to 1.8 min.", "HSE06 single point with band energies (12 atoms, 6 k-points, bands at 6 k-points, cell with vacuum): 47 s on 32 vCPUs (Intel Xeon).", "HSE06 single point with band energies (12 atoms, 48 k-points, bands at 4 k-points): 23 min on 16 vCPUs (AMD EPYC).", "r²SCAN+rVV10+SOC single point with band energies, 2 runs (12 atoms, 20 k-points, cell with vacuum): 17 s (with a search for the band edges over many further k-points) and 21 s (bands at 13 k-points) on 16 vCPUs (AMD EPYC).", "Together these used 9.9 vCPU-hours."]}}